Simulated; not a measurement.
{"formula": "CaLa2Y", "space_group": "R-3m", "property": "magnetic ground state among collinear orders", "method": {"name": "r²SCAN", "program": "dft", "known_error": "On metals with no moment on V to Ni or in an f shell in our tests, it told rightly whether a magnet has a net moment or is an antiferromagnet in 4 of 7, gave moments to 7 of 18 that have no magnetic order, and made weak magnets' moments several times too large. Its competing phases and elements may have used any of our builds. Put on one zero, their energies agreed within 0.13 meV per atom in nine of ten, but about one magnetic run in fifty ended in another state."}, "notes": ["The moments are spins alone, and a site's is that within a sphere whose radius is about 0.4 of its atom's shortest bond."], "caution": "Some of these results are doubtful; see the notes after them.", "values": {"magnetic_order": "antiferromagnetic", "kind_of_order_is_decided_in_this_method": true, "net_moment_μB_per_formula_unit": 0.0, "site_moments_μB": {"La": [0.05, -0.05], "Y": [0.16, -0.16]}, "list_of_orders": [{"order": "weak moments", "energy_meV_per_magnetic_atom": -11.6}, {"order": "parallel spins (0.1 μB on Y)", "energy_meV_per_magnetic_atom": 0}, {"order": "no moments", "energy_meV_per_magnetic_atom": 7.6}]}, "structure": {"cell": {"a": 3.753, "c": 37.357}, "sites": [["Ca", "3a", 0, 0, 0], ["La", "6c", 0, 0, 0.2463], ["Y", "3b", 0, 0, 0.5]], "relaxed_in": "r²SCAN", "starting_structure": "a calculated one from the Alexandria database"}, "ground_state": {"method": "r²SCAN", "program": "dft", "energy_above_hull_meV_per_atom": 40}, "notes_on_the_results": {"notes": ["By their coarse meshes of k-points, the list's energies can be several meV off.", "Spins are opposed in 2/3 of the Y–Y pairs at 3.75 Å. The spins form alternating (101) layers, 3.2 Å apart. DFT often gives a metal weak moments that the real one lacks, so this one's may not be real.", "This is the lowest state found from seven collinear starts. The list's distances and energies, per Y, are from rougher runs with fewer k-points, on the structure relaxed from parallel spins. With the two compared states relaxed and with the full k-points, this state lies 17.0 meV per Y below parallel spins.", "In its magnetic order, a distortion shifts atoms by up to 0.01 Å, which is averaged out in the structure that is given."]}}